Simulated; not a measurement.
{"formula": "Zr3Ni2Pt2As4", "space_group": "Pm", "property": "Bader charges", "method": {"name": "r²SCAN, with Bader's analysis of the density", "program": "our DFT code", "known_error": "In our tests on over 100 crystals, our DFT code's and VASP's mean charges of an element differed by 0.01 e in the median, and by about 0.3 e at most, in perchlorates, where our DFT code's match a calculation with all the electrons."}, "notes": ["Sites are numbered by element in the order of the structure's list, and are given only where an element's atoms differ by 0.05 e or more.", "A Bader charge is not an oxidation state: in a salt it's usually smaller, and in an alloy it also counts how the atoms share the space.", "Our own script averages the atoms' charges, and gives any maximum of the density on a bond between two like atoms of a non-metal or metalloid to those atoms.", "Electrons between the atoms, as in an electride, count as an atom's unless the density has a maximum there.", "The values leave out spin–orbit coupling."], "structure": {"cell": {"a": 6.569, "b": 3.883, "c": 7.421, "beta": 90.42}, "sites": [["Zr", "1a", 0, 0, 0], ["Zr", "1a", 0.484, 0, 0.8676], ["Zr", "1b", 0.5519, 0.5, 0.4941], ["Ni", "1a", 0.3961, 0, 0.2359], ["Ni", "1b", 0.6378, 0.5, 0.1286], ["Pt", "1a", 0.8614, 0, 0.6086], ["Pt", "1b", 0.1905, 0.5, 0.7441], ["As", "1a", 0.2492, 0, 0.5288], ["As", "1a", 0.766, 0, 0.2855], ["As", "1b", 0.2742, 0.5, 0.094], ["As", "1b", 0.7733, 0.5, 0.828]], "relaxed_in": "r²SCAN", "starting_structure": "a calculated one from the Open Quantum Materials Database"}, "values": {"mean_charges_e": {"Zr": 1.68, "Ni": -0.19, "Pt": -0.87, "As": -0.73}, "charges_of_unlike_sites_e": {"Zr1": 1.64, "Zr2": 1.66, "Zr3": 1.74, "Pt1": -0.76, "Pt2": -0.98, "As1": -0.54, "As2": -0.65, "As3": -0.77, "As4": -0.95}, "mean_basin_volumes_Å3": {"Zr": 13.6, "Ni": 12.8, "Pt": 21.2, "As": 20.2}}, "ground_state": {"method": "r²SCAN", "program": "our DFT code", "energy_above_hull_meV_per_atom": 78, "magnetic_order": "none"}, "run_times": {"this_property": ["Our DFT code, r²SCAN single point with Bader charges (11 atoms, 480 k-points): 34 s on 16 vCPUs (AMD EPYC)."]}}